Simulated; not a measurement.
{"formula": "TiSnS2", "space_group": "P3m1", "property": "relaxed structure and formation energy", "method": {"name": "r²SCAN+rVV10", "program": "dft", "known_error": "On layered crystals in our tests, it missed measured formation enthalpies by 0.08 eV per atom and volumes by 1.9% on average. Its competing phases and elements may have used any of our builds. Put on one zero, their energies agreed within 0.13 meV per atom in nine of ten, but about one magnetic run in fifty ended in another state."}, "notes": ["A learned potential took the relaxation's first steps, and DFT finished it. No distortion of lower symmetry was looked for, except any that an order of spins or orbitals brings, so the crystal may be unstable against one.", "The values with spin–orbit coupling rest on a further run, with no atom moved. All the others leave it out.", "The hull is built from a list of measured and predicted phases of these elements, in the same method. Most of those were relaxed by a learned potential and then loosely by DFT, which in a few left the potential's cell as it was.", "In our tests the cohesive energies of 22 transition metals missed by 0.4 eV per atom on average, and a compound carries its elements' errors in proportion.", "The states at the Fermi level are averaged over about 0.1 eV.", "A label such as S1 counts that element's sites, in the structure's order."], "caution": "Some of these results are doubtful; see the notes after them.", "values": {"formation_energy_eV_per_atom": -1.122, "energy_above_hull_meV_per_atom": 53, "cohesive_energy_eV_per_atom": 4.76, "band_gap_eV": 0.0, "states_at_fermi_level_per_eV_per_atom": 0.59, "unenhanced_sommerfeld_coefficient_mJ_per_K2_per_mol_of_atoms": 1.38, "density_g_per_cm3": 4.65, "volume_Å3_per_atom": 20.62, "magnetic_order": "none", "formation_energy_with_spin_orbit_eV_per_atom": -1.119, "band_gap_with_spin_orbit_eV": 0.0, "states_at_fermi_level_with_spin_orbit_per_eV_per_atom": 0.59, "dimensions_of_bonding": 2, "is_polar": true, "nearest_neighbours_Å": {"Ti–S": 2.42, "Sn–S": 2.67}, "neighbours": {"Ti": "6 S (3 at 2.42 and 3 at 2.43 Å) and 6 Ti at 3.37 Å [TiS₆ octahedron]", "Sn": "1 S at 2.67 Å and 6 Sn at 3.37 Å", "S1": "3 Ti at 2.43 Å and 1 Sn at 2.67 Å", "S2": "3 Ti at 2.42 Å"}, "lowest_mixture_of_other_formulas": [{"formula": "Ti2S3", "space_group": "Cc", "share_of_atoms": 0.625, "formation_energy_eV_per_atom": -1.67, "structure_is_by_analogy": true}, {"formula": "SnS", "space_group": "Pnma", "share_of_atoms": 0.25, "formation_energy_eV_per_atom": -0.522, "structure_is_from": "the Materials Project"}, {"formula": "Sn", "share_of_atoms": 0.125}], "energy_above_that_mixture_meV_per_atom": 53}, "structure": {"cell": {"a": 3.373, "c": 8.369}, "sites": [["Ti", "1a", 0, 0, 0], ["Sn", "1b", "1/3", "2/3", 0.4932], ["S", "1b", "1/3", "2/3", 0.1741], ["S", "1c", "2/3", "1/3", 0.8281]], "relaxed_in": "r²SCAN+rVV10", "before_relaxation": {"source": "a calculated one from the Alexandria database", "space_group": "P3m1", "cell": {"a": 3.386, "c": 8.432}, "sites": [["Ti", "1a", 0, 0, 0], ["Sn", "1b", "1/3", "2/3", 0.4958], ["S", "1b", "1/3", "2/3", 0.1737], ["S", "1c", "2/3", "1/3", 0.8275]]}}, "notes_on_the_results": {"notes": ["In a separate calculation of its elastic constants at 0 K, a strain lowered the structure's energy, so it came out mechanically unstable. These values are for it undistorted.", "Through its 6 S, Ti shares edges with 6 Ti. That count leaves out Sn.", "The strongest bonds, judged by their lengths, form layers, and the shortest contact between those is Sn–S at 3.41 Å.", "The formation energy is relative to ω-Ti (lower in r²SCAN+rVV10 than its usual form), grey Sn and orthorhombic S₈.", "Another structure of this formula, one from Alexandria in space group R-3m, lies 22 meV per atom below the crystal. That structure has a formation energy of −1.143 eV per atom and 21.0 Å³ per atom, and is listed with 4 atoms in its primitive cell. On its own mesh of k-points, that structure's gap is zero in r²SCAN+rVV10.", "No lower state came from starting with parallel or opposed spins. The relaxation ended with a net 0.05 μB in its cell of 4 atoms, which counts as only a trace, so the final run had no spin."]}, "run_times": {"relaxation_and_ground_state": ["The learned potential PET-MAD, first guess at the structure, which DFT may not use (4 atoms): 17 s on 4 vCPUs (AMD EPYC).", "r²SCAN+rVV10 single point, 7 runs: from 10 s (4 atoms, 144 k-points, spin-polarised) to 22 s (8 atoms, 288 k-points, spin-polarised, light settings) on 4 vCPUs (Intel Xeon), summing to 96 s.", "r²SCAN+rVV10 single point, 2 runs (8 atoms, spin-polarised, light settings): 7 s (288 k-points) and 9 s (270 k-points) on 16 vCPUs.", "r²SCAN+rVV10 relaxation, 3 runs (4 atoms): from 13 s (3,087 k-points, 5 steps) to 17 s (605 k-points, spin-polarised, 6 steps) on 16 vCPUs (AMD EPYC), summing to 44 s.", "r²SCAN+rVV10 single point with band energies (4 atoms, 576 k-points, bands at 316 k-points): 19 s on 4 vCPUs (Intel Xeon).", "r²SCAN+rVV10 single point with density of states (4 atoms, 2,023 k-points): 12 s on 16 vCPUs (Intel Xeon).", "r²SCAN+rVV10+SOC single point with density of states (4 atoms, 2,023 k-points): 21 s on 16 vCPUs (Intel Xeon).", "Together these used 34 vCPU-minutes."]}}